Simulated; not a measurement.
{"formula": "PaHSe2", "space_group": "R3m", "property": "effective masses", "method": {"name": "r²SCAN+rVV10 without spin–orbit coupling or phonons, as the bare bands' conductivity masses, averaged over each edge's carriers at 300 K", "program": "The DFT code and BoltzTraP2 26.3.1"}, "notes": ["A carrier's mass is the harmonic mean over directions.", "The distance to the next band is the least at one k-point, among the states within 0.1 eV of the edge.", "Values are capped at 50 mₑ. A heavier mass is only rough, and the interpolation's noise can make it far too light.", "In reality an actinide's 5f bands are much changed by spin–orbit coupling and by correlation, which are left out, so the figures for any edge that is made of them are only a rough guide.", "Coordinates of k are in the reciprocal axes of the conventional cell.", "The remaining notes are on the crystal's structure and ground state.", "Few compounds of Pa have been made, so a missing competing phase is likelier than usual.", "The gap in r²SCAN+rVV10 is typically 20 to 30% too narrow, by our tests.", "With spin–orbit coupling a gap in r²SCAN+rVV10 is usually too narrow, so it needn't be nearer the real one than the gap without."], "caution": "Some of these results are doubtful; see the notes after them.", "structure": {"cell": {"a": 3.874, "c": 19.922}, "sites": [["Pa", "3a", 0, 0, 0], ["H", "3a", 0, 0, 0.3334], ["Se", "3a", 0, 0, 0.5777], ["Se", "3a", 0, 0, 0.7557]], "relaxed_in": "r²SCAN+rVV10", "starting_structure": "a calculated one from the Alexandria database"}, "values": {"electron_mass_mₑ": 4.8, "electron_masses_by_direction_mₑ": {"in the ab plane": 3.2, "along c": "over 50"}, "electron_density_of_states_mass_mₑ": 10, "effective_density_of_conduction_states_at_300_K_per_cm3": 8.4e+20, "conduction_bottom_at": "near k = (0.34, 0.34, 0.25)", "distance_to_the_next_conduction_band_eV": 0.25, "hole_mass_mₑ": 1.2, "hole_masses_by_direction_mₑ": {"in the ab plane": 4.2, "along c": 0.48}, "hole_density_of_states_mass_mₑ": 4.4, "effective_density_of_valence_states_at_300_K_per_cm3": 2.3e+20, "valence_top_at": "near k = (0.07, 0.07, 0)", "distance_to_the_next_valence_band_eV": 0.46}, "ground_state": {"method": "r²SCAN+rVV10", "program": "dft", "energy_above_hull_meV_per_atom": 0, "magnetic_order": "none"}, "notes_on_the_results": {"notes": ["Electrons, whose edge lies at a point near k = (0.34, 0.34, 0.25): 3.24 mₑ in the ab plane and 360 along c, with a harmonic mean of 4.83. Their density-of-states mass, with all bands and valleys, is 10.4 mₑ. At the edge's own wavevector, the next band lies 0.31 eV higher. Among the states within 0.1 eV of the edge, that vertical distance falls to about 0.25 eV."], "on_the_method": {"known_error": "We have no test on bands as narrow as its electrons', whose masses depend strongly on the functional, and whose real carriers often hop as small polarons."}}, "run_times": {"this_property": ["r²SCAN+rVV10 single point with band energies, 6 runs (4 atoms, 108 k-points): from 5 s (bands at 1 k-point) to 14 s (bands at 320 k-points) on 4 vCPUs (AMD EPYC), summing to 64 s.", "BoltzTraP2, band interpolation and Boltzmann transport (4 atoms, 5 bands, 591 irreducible k-points): 13 s on 4 vCPUs (Intel Xeon).", "Together these used 5.1 vCPU-minutes."]}}